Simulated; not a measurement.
{"formula": "C15H14Br2N2O3", "space_group": "P-1", "property": "refractive index and optical absorption", "method": {"name": "r²SCAN+rVV10 by independent particles, moved to HSE06's gap, without excitons, local fields, phonons or spin–orbit coupling", "program": "dft", "known_error": "In our tests on three crystals of molecules or rare-gas atoms the refractive index was 6 to 9% too high, partly because their relaxed cells are denser than the measured ones."}, "notes": ["Local fields, which are strong in a molecule or a molecular ion, would lower the index most along its bonds, and can halve the birefringence, though they hardly changed a carbonate's.", "The onsets rest on HSE06's gap, which is too narrow in such crystals, and leave out excitons, which lower a real edge and so take back much of that error, or reverse it. In our two tests, that gap lay 0.3 and 0.4 eV above the measured edge of absorption.", "The remaining notes are on the crystal's structure and ground state.", "In a crystal of molecules, the gap in r²SCAN+rVV10 was typically 35 to 45% narrower than by G₀W₀ in our tests."], "caution": "The crystal's structure or ground state is in some doubt; see the notes after the results.", "structure": {"cell": {"a": 7.132, "b": 8.21, "c": 13.499, "alpha": 96.95, "beta": 102.2, "gamma": 95.25}, "sites": [["C", "2i", 0.0649, 0.27, 0.2124], ["C", "2i", 0.187, 0.2391, 0.9072], ["C", "2i", 0.1845, 0.3329, 0.8283], ["C", "2i", 0.2238, 0.099, 0.5697], ["C", "2i", 0.2409, 0.1851, 0.4896], ["C", "2i", 0.3476, 0.1174, 0.0546], ["C", "2i", 0.3614, 0.2202, 0.9729], ["C", "2i", 0.3604, -0.0126, 0.7256], ["C", "2i", 0.3592, 0.4061, 0.815], ["C", "2i", 0.4165, 0.7597, 0.4423], ["C", "2i", 0.3859, 0.0792, 0.644], ["C", "2i", 0.4286, 0.8475, 0.3609], ["C", "2i", 0.4222, 0.2558, 0.4834], ["C", "2i", 0.4655, 0.6131, 0.1222], ["C", "2i", 0.4648, 0.7054, 0.0425], ["H", "2i", -0.006, 0.6519, 0.7334], ["H", "2i", 0.0401, 0.8755, 0.9173], ["H", "2i", 0.1741, 0.3464, 0.1867], ["H", "2i", 0.0528, 0.1787, 0.9183], ["H", "2i", 0.0494, 0.345, 0.7768], ["H", "2i", 0.0831, 0.0482, 0.5777], ["H", "2i", 0.1355, 0.1743, 0.2507], ["H", "2i", 0.1144, 0.2017, 0.433], ["H", "2i", 0.2147, 0.9351, 0.7271], ["H", "2i", 0.312, 0.9239, 0.2389], ["H", "2i", 0.3308, 0.5577, 0.1352], ["H", "2i", 0.3266, 0.7189, 0.9941], ["H", "2i", 0.3526, 0.8365, 0.8746], ["H", "2i", 0.437, 0.3264, 0.4221], ["O", "2i", 0.0909, 0.8003, 0.8708], ["O", "2i", 0.1936, 0.0392, 0.0582], ["O", "2i", 0.2696, 0.8582, 0.2902], ["N", "2i", 0.4905, 0.0278, 0.2047], ["N", "2i", 0.4889, 0.8869, 0.8724], ["Br", "2i", 0.1715, 0.6542, 0.4473], ["Br", "2i", 0.3551, 0.5308, 0.7053]], "relaxed_in": "r²SCAN+rVV10", "starting_structure": "a measured one from the Crystallography Open Database"}, "values": {"refractive_index_at_long_wavelengths": 1.86, "electronic_permittivity": 3.46, "refractive_index_at_589_nm": 1.96, "refractive_index_at_589_nm_by_polarisation": {"at 38° from b": 1.54, "at 20° from a": 1.95, "at 31° from c": 2.3}, "birefringence_at_long_wavelengths": 0.603, "birefringence_at_589_nm": 0.76, "abbe_number": 10, "onset_of_direct_absorption_at_1_per_μm_eV": 3.32, "onset_above_band_gap_eV": 0.04, "onset_of_direct_absorption_at_10_per_μm_eV": 3.37, "direct_absorption_at_589_nm_per_μm": 0, "efficiency_of_an_ideal_solar_cell_0.5_μm_thick_by_direct_absorption_percent": 2.1}, "ground_state": {"method": "r²SCAN+rVV10", "program": "dft", "energy_above_hull_meV_per_atom": 307, "magnetic_order": "none"}, "notes_on_the_results": {"notes": ["Every transition is moved up by 0.75 eV, which makes the least direct gap 3.32 eV, as in HSE06. The band gap in HSE06 is 3.29 eV, and without phonons nothing is absorbed between the two.", "The transition across r²SCAN+rVV10's least direct gap, at Γ, is weak: its Kane energy 2|p|²/m is 0.58 eV, as a mean over polarisations. The first transition at that point whose mean Kane energy is 1 eV or more lies 0.40 eV higher. But absorption is strong just above that gap, so the transition across the least direct gap doesn't describe the edge.", "Some polarisation reaches 1 per μm at 3.32 eV, and at 3.46 eV all of them do, a spread of 0.13 eV. The first polarisation lies at 31° from c and the last at 43° from a, 86° apart.", "Up to 10 eV, the mean ε₂, smoothed by 0.1 eV, has 6 peaks, of which the lowest in energy and the most prominent are 3.1 at 3.5 eV, 3.6 at 3.8 eV, 2.8 at 5.4 eV and 3.0 at 6.2 eV.", "The remaining notes are on the crystal's structure and ground state.", "The crystal's relaxation moved far from the starting structure.", "Its volume ends 6% smaller and its cell's b ends 10% shorter than in the measured structure from which it began. The calculation leaves out thermal and zero-point expansion."]}, "run_times": {"this_property": ["HSE06 single point with band energies (72 atoms, 12 k-points, bands at 6 k-points): 38 s on 32 vCPUs (Intel Xeon).", "r²SCAN+rVV10 single point with independent-particle optics (72 atoms, 24 k-points, 296 bands, k·p interpolation between the k-points): 89 s on 16 vCPUs (Intel Xeon).", "r²SCAN+rVV10 single point with independent-particle optics (72 atoms, 24 k-points, 1 k-point for the optics, 102 empty bands): 66 s on 16 vCPUs (Intel Xeon).", "Together these used 62 vCPU-minutes."]}}